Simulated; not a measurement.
{"series": "Binding of L, with a charge of −1, to give Ga(III) with 4 × L, at a net charge of −1", "what_changes": "the ligand L", "about": "These values are gathered from the members' own records, and the series may have further members that aren't given here. A pair of members is compared in the methods that have both. The methods disagree on it if two put it in opposite orders, each by more than any stated margin, and it's otherwise too close to tell if one is within that margin. Signs are counted likewise. A percentage is null where the mean size is within the margin. Agreement between methods doesn't show that they're right.", "quantities": [{"quantity": "log₁₀ K of binding, with 12 outer waters", "methods_and_checks": ["Single points in def2-TZVPD and SMD water, with any CCSD(T) in a local approximation (DLPNO) and near its basis limit, on B3LYP-D4's structures and vibrations of the lowest forms that a learned potential proposed, at 25 °C. Any CCSD(T) has ωB97M-V's outer waters. All methods share their arrangements, which scatter by about 6 kJ/mol a solute, so small differences between members may be chance. Against 553 binding constants that were measured, or follow from measured constants, ωB97M-V's values with 12 outer waters were 2.5 powers of ten off on average (50% of their mean size), with a mean error of +1.8. The other methods' average misses were: PBE0-D3(BJ) 3.3, r²SCAN-D4 2.9, CCSD(T) 2.5 (on 131). Between like-charged cases that differ only in the ion or the ligand, the 2741 changes were off by 67% of their measured mean size, and 92% of the 1754 of a power of ten or more had the right sign. Within one oxidation state, the 2708 changes were off by 67% of their measured mean size, and 92% of the 1736 of a power of ten or more had the right sign. The check of ωB97M-V, whose marks were 2 powers of ten, 50% and 85%, was missed."], "members": [{"member": "chloride, as Cl⁻", "note": "[GaCl₃(H₂O)] + Cl⁻ ⇌ [GaCl₄]⁻ + H₂O.", "ωB97M-V": -3.0, "PBE0-D3(BJ)": -4.1, "r²SCAN-D4": -5.3, "CCSD(T)": -2.0}, {"member": "fluoride, as F⁻", "note": "[GaF₃(H₂O)₃] + F⁻ ⇌ [GaF₄(H₂O)₂]⁻ + H₂O.", "ωB97M-V": 2.0, "PBE0-D3(BJ)": 1.9, "r²SCAN-D4": 1.2, "CCSD(T)": 3.1}], "agreement": {"margin": 0.5, "all methods": {"on_each_member's_sign": {"agree": 2, "disagree": 0}, "on_each_pair's_order": {"agree": 1, "disagree": 0}}, "PBE0-D3(BJ) against ωB97M-V": {"on_each_member's_sign": {"agree": 2, "disagree": 0}, "on_each_pair's_order": {"agree": 1, "disagree": 0}, "mean_difference": -0.6, "mean_absolute_difference_as_percent_of_the_mean_size": 24.0, "mean_absolute_difference_in_changes_between_members_as_percent_of_their_mean_size": 20.0}, "r²SCAN-D4 against ωB97M-V": {"on_each_member's_sign": {"agree": 2, "disagree": 0}, "on_each_pair's_order": {"agree": 1, "disagree": 0}, "mean_difference": -1.55, "mean_absolute_difference_as_percent_of_the_mean_size": 62.0, "mean_absolute_difference_in_changes_between_members_as_percent_of_their_mean_size": 30.0}, "CCSD(T) against ωB97M-V": {"on_each_member's_sign": {"agree": 2, "disagree": 0}, "on_each_pair's_order": {"agree": 1, "disagree": 0}, "mean_difference": 1.05, "mean_absolute_difference_as_percent_of_the_mean_size": 42.0, "mean_absolute_difference_in_changes_between_members_as_percent_of_their_mean_size": 2.0}}}, {"quantity": "log₁₀ K of binding, with no outer waters", "methods_and_checks": ["Single points in def2-TZVPD and SMD water, with any CCSD(T) in a local approximation (DLPNO) and near its basis limit, on B3LYP-D4's structures and vibrations of the lowest forms that a learned potential proposed, at 25 °C. Each species' form was chosen by ωB97M-V, allowing for outer waters, and so needn't be its lowest without them, or in another method. Against 553 binding constants that were measured, or follow from measured constants, ωB97M-V's values with no outer waters were 9.3 powers of ten off on average (185% of their mean size), with a mean error of +9.3. The other methods' average misses were: PBE0-D3(BJ) 10.0, r²SCAN-D4 10.1, LC-ωPBE-D3(BJ) 10.4, CCSD(T) 9.1 (on 188). Between like-charged cases that differ only in the ion or the ligand, the 2741 changes were off by 121% of their measured mean size, and 93% of the 1754 of a power of ten or more had the right sign. Within one oxidation state, the 2708 changes were off by 120% of their measured mean size, and 93% of the 1736 of a power of ten or more had the right sign. The check of ωB97M-V, whose marks were 2 powers of ten, 50% and 85%, was missed."], "members": [{"member": "chloride, as Cl⁻", "note": "[GaCl₃(H₂O)] + Cl⁻ ⇌ [GaCl₄]⁻ + H₂O.", "ωB97M-V": 12.4, "PBE0-D3(BJ)": 13.2, "r²SCAN-D4": 12.8, "LC-ωPBE-D3(BJ)": 13.2, "CCSD(T)": 13.4}, {"member": "fluoride, as F⁻", "note": "[GaF₃(H₂O)₃] + F⁻ ⇌ [GaF₄(H₂O)₂]⁻ + H₂O.", "ωB97M-V": 14.6, "PBE0-D3(BJ)": 14.5, "r²SCAN-D4": 15.3, "LC-ωPBE-D3(BJ)": 13.9, "CCSD(T)": 15.7}], "agreement": {"margin": 0.5, "all methods": {"on_each_member's_sign": {"agree": 2, "disagree": 0}, "on_each_pair's_order": {"agree": 1, "disagree": 0}}, "PBE0-D3(BJ) against ωB97M-V": {"on_each_member's_sign": {"agree": 2, "disagree": 0}, "on_each_pair's_order": {"agree": 1, "disagree": 0}, "mean_difference": 0.35, "mean_absolute_difference_as_percent_of_the_mean_size": 3.3, "mean_absolute_difference_in_changes_between_members_as_percent_of_their_mean_size": 40.9}, "r²SCAN-D4 against ωB97M-V": {"on_each_member's_sign": {"agree": 2, "disagree": 0}, "on_each_pair's_order": {"agree": 1, "disagree": 0}, "mean_difference": 0.55, "mean_absolute_difference_as_percent_of_the_mean_size": 4.1, "mean_absolute_difference_in_changes_between_members_as_percent_of_their_mean_size": 13.6}, "LC-ωPBE-D3(BJ) against ωB97M-V": {"on_each_member's_sign": {"agree": 2, "disagree": 0}, "on_each_pair's_order": {"agree": 1, "disagree": 0}, "mean_difference": 0.05, "mean_absolute_difference_as_percent_of_the_mean_size": 5.6, "mean_absolute_difference_in_changes_between_members_as_percent_of_their_mean_size": 68.2}, "CCSD(T) against ωB97M-V": {"on_each_member's_sign": {"agree": 2, "disagree": 0}, "on_each_pair's_order": {"agree": 1, "disagree": 0}, "mean_difference": 1.05, "mean_absolute_difference_as_percent_of_the_mean_size": 7.8, "mean_absolute_difference_in_changes_between_members_as_percent_of_their_mean_size": 4.5}}}, {"quantity": "the product's shortest bond from the centre to that ligand, in Å", "methods_and_checks": ["B3LYP-D4 in C-PCM water, with no outer waters. Each species' form was chosen by ωB97M-V, allowing for outer waters, and so needn't be its lowest without them, or in another method."], "members": [{"member": "chloride, as Cl⁻", "note": "In [GaCl₄]⁻.", "B3LYP-D4": 2.219}, {"member": "fluoride, as F⁻", "note": "In [GaF₄(H₂O)₂]⁻.", "B3LYP-D4": 1.872}]}]}